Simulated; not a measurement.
{"formula": "Mn3Au11", "space_group": "C2/m", "property": "Mössbauer parameters", "of": {"nucleus": "197Au"}, "method": {"name": "r²SCAN", "program": "dft", "known_error": "Those of linear gold(I) were 11 to 38% too small, and those of square-planar gold(III) up to 1.9 mm/s off, most of all where the measured one is near zero. These runs use the DFT code's usual PAW data, as the ground state did."}, "notes": ["The hyperfine field rests on the calculated magnetic order, leaves out its orbital and dipolar parts, which can be as large, and isn't given as a value. It has hardly been tested at this nucleus, and may be several times off.", "Spin–orbit coupling is left out, which can move the gradients at and beside Au. In our tests it moved some heavy elements' by next to nothing, and Bi's in Bi₂Se₃ by over half.", "The gradients are those of the magnetic state, whose order, uneven filling of the orbitals or slight distortion can give a site a gradient or an asymmetry that the structure's symmetry forbids.", "Where the asymmetry is near 1, the signs and Vzz's axis say little.", "The remaining notes are on the crystal's structure and ground state.", "r²SCAN can give a metal moments that are too large, or that the real one lacks, and can choose the wrong order."], "caution": "Some of these results are doubtful; see the notes after them.", "structure": {"cell": {"a": 9.195, "b": 4.023, "c": 13.017, "beta": 98.16}, "sites": [["Mn", "2a", 0, 0, 0], ["Mn", "4i", 0.4276, 0, 0.6449], ["Au", "2c", 0, 0, 0.5], ["Au", "4i", 0.1411, 0, 0.2154], ["Au", "4i", 0.1402, 0, 0.7109], ["Au", "4i", 0.2845, 0, 0.4288], ["Au", "4i", 0.2871, 0, 0.9307], ["Au", "4i", 0.4316, 0, 0.1421]], "relaxed_in": "r²SCAN", "starting_structure": "a calculated one from the Materials Cloud three-dimensional crystals database, as copied in the data set Massive Atomic Diversity"}, "values": {"sites": {"Au1": {"isomer_shift_mm_per_s": null, "quadrupole_splitting_mm_per_s": -0.97, "Vzz_1e21_V_per_m2": -8.89, "asymmetry": 0.41, "Vzz_axis": "at 39° to its shortest bond (to Au)", "contact_hyperfine_field_T": null}, "Au2": {"isomer_shift_mm_per_s": null, "quadrupole_splitting_mm_per_s": -0.46, "Vzz_1e21_V_per_m2": -3.92, "asymmetry": 0.84, "Vzz_axis": "at 81° to its shortest bond (to Mn)", "contact_hyperfine_field_T": null}, "Au3": {"isomer_shift_mm_per_s": null, "quadrupole_splitting_mm_per_s": -0.39, "Vzz_1e21_V_per_m2": -3.61, "asymmetry": 0.37, "Vzz_axis": "at 85° to its shortest bond (to Mn)", "contact_hyperfine_field_T": null}, "Au4": {"isomer_shift_mm_per_s": null, "quadrupole_splitting_mm_per_s": 0.44, "Vzz_1e21_V_per_m2": 4.1, "asymmetry": 0.27, "Vzz_axis": "at 88° to its shortest bond (to Au)", "contact_hyperfine_field_T": null}, "Au5": {"isomer_shift_mm_per_s": null, "quadrupole_splitting_mm_per_s": -0.5, "Vzz_1e21_V_per_m2": -4.3, "asymmetry": 0.78, "Vzz_axis": "at 45° to its shortest bond (to Au)", "contact_hyperfine_field_T": null}, "Au6": {"isomer_shift_mm_per_s": null, "quadrupole_splitting_mm_per_s": -0.51, "Vzz_1e21_V_per_m2": -4.72, "asymmetry": 0.41, "Vzz_axis": "at 45° to its shortest bond (to Au)", "contact_hyperfine_field_T": null}}}, "ground_state": {"method": "r²SCAN", "program": "dft", "energy_above_hull_meV_per_atom": 3, "magnetic_order": "antiferromagnetic"}, "notes_on_the_results": {"notes": ["The parameters are for atoms at rest. Velocities are for the γ ray of 77.3 keV. The splitting has the sign of eQVzz, for the ground level's tabulated quadrupole moment Q of +547 mb (Stone, IAEA, INDC(NDS)-0833, 2021). A site's number counts its element's sites in the structure's order.", "At Au1 the isomer shift comes out as +1.09 mm/s.", "At Au1 the calculation gives a contact hyperfine field of zero.", "At Au2 the isomer shift comes out as +0.71 mm/s.", "At Au2 the calculation gives a contact hyperfine field of size 98.6 T.", "At Au3 the isomer shift comes out as +0.64 mm/s.", "At Au3 the calculation gives a contact hyperfine field of size 92.6 T.", "At Au4 the isomer shift comes out as +1.02 mm/s.", "At Au4, a coarser mesh of k-points changes the quadrupole splitting by 0.02 mm/s.", "At Au4 the calculation gives a contact hyperfine field of size 60.6 T.", "At Au5 the isomer shift comes out as +0.60 mm/s.", "At Au5, a coarser mesh of k-points changes the quadrupole splitting by 0.03 mm/s.", "At Au5 the calculation gives a contact hyperfine field of size 103.8 T.", "At Au6 the isomer shift comes out as +0.66 mm/s.", "At Au6, a coarser mesh of k-points changes the quadrupole splitting by 0.04 mm/s.", "At Au6 the calculation gives a contact hyperfine field of size 99.1 T.", "By Löwdin's projections in the DFT code, Au1's d orbitals hold 9.75 electrons, and dxy + dx²−y² − (dxz + dyz)/2 − dz² is 0.00, with z along the axis of Vzz; Au5's d orbitals hold 9.75 electrons, and dxy + dx²−y² − (dxz + dyz)/2 − dz² is 0.00, with z along the axis of Vzz; Au6's d orbitals hold 9.75 electrons, and dxy + dx²−y² − (dxz + dyz)/2 − dz² is 0.00, with z along the axis of Vzz. These counts move charge from anions to cations, so they compare only between sites with like neighbours, and to about 0.03 electron. A positive imbalance makes Vzz more positive, but uneven p orbitals, which aren't counted, often outweigh it.", "The isomer shift is against a source in Pt, from the density at the nucleus by a straight line that is fitted to the measured shifts of 12 sites. It misses those by nearly a fifth of their range, so the shift isn't given as a value."]}, "run_times": {"this_property": ["r²SCAN single point with electric field gradients (28 atoms, 216 k-points, spin-polarised): 5.2 min on 16 vCPUs (Intel Xeon).", "r²SCAN single point with electric field gradients on a coarser k-mesh as a check (28 atoms, 120 k-points, spin-polarised): 7.3 min on 16 vCPUs (Intel Xeon).", "r²SCAN single point (28 atoms, 192 k-points, spin-polarised): 2.1 min on 16 vCPUs (AMD EPYC).", "Together these used 3.9 vCPU-hours."]}}